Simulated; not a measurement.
{"material": "amorphous Ge₃₁Sb₇Te₃₂Se₃₀", "nominal_atomic_percent": {"Ge": 31.0, "Sb": 7.0, "Se": 30.0, "Te": 32.0}, "how_its_cells_were_made": "A learned potential (a NEP) cooled 6 melts of about 100 atoms (starting temperature 1200 K) at 0.7 K/ps, under 0.3 GPa, and another, PET-MAD, annealed them. VASP, in r²SCAN+rVV10 without spin, then relaxed each glass's atoms and volume at 0 K. The melts were cooled under a load, which was chosen to bring six trial glasses near their measured densities. So fast a quench leaves more disorder than a real glass has, and the composition may really crystallise or unmix.", "cell": "Number 2 of 6. One cell's values scatter about the glass's.", "atoms_in_the_cell": {"Ge": 31, "Sb": 8, "Se": 30, "Te": 32}, "structure": {"method": "A learned potential's quench, last relaxed in r²SCAN+rVV10 by our DFT code.", "cubic_cell_side_angstrom": 14.67, "positions_angstrom": {"Ge": [[6.61, 3.51, 6.95], [3.63, 9.01, 12.8], [0.02, 13.82, 1.73], [12.31, 5.94, 4.21], [8.72, 9.03, 9.97], [9.89, 2.79, 9.46], [9.56, 13.12, 3.98], [2.16, 11.3, 0.27], [0.62, 8.56, 12.85], [1.25, 0.96, 9.15], [7.59, 2.44, 12.21], [8.44, 1.97, 4.17], [0.71, 6.86, 5.52], [3.9, 8.37, 7.53], [8.64, 10.33, 2.63], [5.64, 2.55, 0.51], [3.85, 7.92, 4.2], [6.85, 12.42, 9.89], [3.75, 0.11, 2.06], [14.39, 2.81, 14.48], [6.32, 8.5, 10.47], [8.7, 9.03, 13.47], [11.09, 1.21, 12.67], [0.7, 10.08, 7.46], [10.23, 7.14, 1.59], [4.36, 0.63, 10.92], [12.5, 8.14, 1.01], [3.86, 3.65, 7.99], [5.53, 13.21, 3.8], [11.21, 3.54, 6.62], [11.92, 9.38, 11.89]], "Sb": [[3.27, 4.21, 11.7], [8.11, 6.26, 7.7], [4.86, 0.17, 7.27], [1.3, 11.65, 11.05], [1.66, 12.0, 4.23], [10.63, 5.0, 12.95], [4.94, 4.41, 3.63], [12.78, 13.0, 9.41]], "Se": [[12.08, 3.5, 8.87], [5.79, 0.26, 0.31], [8.84, 8.05, 3.34], [4.19, 12.78, 5.83], [7.23, 5.41, 5.41], [8.57, 0.1, 2.6], [5.66, 7.81, 12.67], [10.95, 9.81, 14.26], [9.11, 2.44, 7.2], [5.24, 9.18, 5.63], [7.75, 11.55, 4.57], [2.25, 8.13, 14.58], [13.96, 10.58, 9.52], [14.61, 10.84, 13.16], [6.1, 4.04, 13.41], [6.08, 1.78, 5.22], [8.79, 6.45, 14.41], [5.42, 2.41, 9.75], [3.92, 11.32, 13.05], [2.14, 8.44, 10.99], [8.61, 4.34, 10.8], [13.36, 7.34, 12.34], [10.41, 7.61, 10.79], [14.53, 11.52, 2.23], [10.7, 11.56, 2.56], [10.99, 5.87, 6.2], [9.7, 2.73, 14.02], [12.65, 8.19, 3.67], [2.84, 1.72, 12.39], [3.22, 13.83, 9.4]], "Te": [[9.83, 0.42, 10.51], [6.2, 13.82, 12.03], [1.26, 4.87, 13.64], [7.36, 3.66, 2.22], [1.38, 8.65, 3.67], [2.45, 1.82, 6.62], [5.0, 10.53, 9.5], [14.59, 14.08, 11.49], [12.83, 5.08, 0.48], [7.12, 10.38, 0.59], [1.12, 0.18, 3.84], [12.21, 2.1, 4.76], [14.46, 4.57, 4.67], [8.55, 9.0, 7.36], [14.38, 14.18, 7.47], [2.02, 14.08, 14.67], [13.13, 2.71, 12.08], [14.34, 7.58, 7.73], [11.18, 14.06, 5.82], [7.7, 13.56, 7.78], [12.34, 0.29, 1.52], [1.75, 4.49, 9.38], [3.3, 2.9, 1.67], [10.84, 4.62, 2.45], [3.97, 11.31, 2.55], [9.05, 11.39, 10.97], [3.2, 6.03, 5.98], [13.51, 10.86, 5.65], [5.49, 6.51, 8.97], [11.15, 13.7, 14.08], [5.0, 6.83, 2.15], [11.24, 11.42, 7.07]]}}, "density": {"method": "The volume that VASP's r²SCAN+rVV10 gave after the learned potential's quench.", "known_error": "It was about 4% under the measured density in 32 chalcogenide glasses and films.", "g_per_cm3": 5.09}, "thermal_conductivity": {"method": "Calculated by the harmonic theory of Allen and Feldman, in r²SCAN+rVV10 without spin, by our plane-wave PAW DFT code. That relaxed the cell's atoms again at its volume, to 0.003 eV/Å, and found its force constants by perturbation theory, at 300 eV and Γ. They were interpolated to 4×4×4 wavevectors, with the long-ranged forces of the Born charges. A mode's diffusivity sums its couplings to the others by the heat flux, and we gave that sum's delta function a Gaussian's standard deviation of 0.33 meV, which is four spacings of the lower half of the modes. The modes have Bose–Einstein statistics, and the structure is frozen at every temperature. Anharmonicity, the long free paths of sound waves, any electrons' heat and a film's interfaces are left out.", "known_error": "It usually reads low, and it failed its check on changes. For about 35 chalcogenide glasses and films at room temperature, it gave a median of about 0.75 of the measured value, and 0.6 to 1.15 for eight in ten. Most bulk selenides read about 0.7, as did Ge₂Sb₂Te₅, the best-measured film, while one laboratory's films and two Te-rich glasses mostly read high. It followed the changes among bulk Ge–Ga–Se glasses, but among like tellurides it did worse than assuming none. Other temperatures are unchecked, and many such glasses soften or crystallise below 600 K.", "at_300_k_w_per_m_k": 0.146, "along_x_y_and_z_at_300_k_w_per_m_k": [0.134, 0.15, 0.154], "by_temperature_w_per_m_k": {"100 K": 0.135, "150 K": 0.142, "200 K": 0.144, "250 K": 0.145, "300 K": 0.146, "400 K": 0.147, "500 K": 0.147, "600 K": 0.147}}, "dielectric_response": {"method": "Perturbation theory in r²SCAN+rVV10 by our DFT code, on one shifted k-point, with the ions' part from the harmonic modes at Γ. One soft mode can dominate that part in a cell.", "known_error": "These weren't checked against measurements, and defect levels in a quenched cell's gap can inflate them. In 99 chalcogenide cells the electronic constant was a median 6% above that of a method in VASP, and the static one 9%. In this cell, the program warned that the k-points may be too few for this response.", "electronic_dielectric_constant": 13.1, "static_dielectric_constant": 26.0, "mean_born_charges_e": {"Ge": 2.3, "Sb": 3.51, "Se": -1.92, "Te": -1.31}}, "run_times": ["r²SCAN+rVV10 relaxation, perturbation theory with a field and Allen–Feldman sums in our DFT code (101 atoms): 1,122 s on 16 vCPUs (AMD EPYC)."]}